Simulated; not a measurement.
{"formula": "TeO2", "space_group": "Pbca", "property": "quasiparticle band gap", "method": {"name": "G₀W₀ from r²SCAN, without phonons or spin–orbit coupling, but for the values that name the coupling", "program": "dft", "known_error": "In our tests on 25 oxides such as SnO₂, CaO and LaAlO₃, G₀W₀ from r²SCAN missed 12 measured band gaps by 0.4 eV on average, either way, and lay 0.3 above 13 edges of absorption."}, "notes": ["For the gap with spin–orbit coupling, each band edge is moved as the coupling moves it in r²SCAN.", "Excitons absorb light below this gap: by some tens of meV in a covalent semiconductor, by up to several tenths of an eV in an oxide, and by 1 to 4 eV where molecular ions or separate groups, such as NO₂⁻ or VO₄³⁻, hold them.", "The DFT code gives the quasiparticle levels, and our own scripts extrapolate them in plane waves and k-points and interpolate them onto a denser mesh of k-points.", "The remaining notes are on the crystal's structure and ground state.", "A real form can lie above another if it is made at high pressure or temperature. DFT can also misrank two forms, as r²SCAN puts rutile above anatase, and hcp Co above bcc."], "structure": {"cell": {"a": 5.359, "b": 5.61, "c": 12.159}, "sites": [["Te", "8c", 0.0205, 0.123, 0.1177], ["O", "8c", 0.139, 0.1697, 0.9715], ["O", "8c", 0.2137, 0.0808, 0.6666]], "relaxed_in": "r²SCAN+rVV10", "starting_structure": "a measured one from the Crystallography Open Database"}, "values": {"band_gap_eV": 3.75, "gap_type": "direct", "valence_top_at": "Γ", "conduction_bottom_at": "Γ", "least_direct_gap_eV": 3.75, "numerical_error_eV": 0.08, "quasiparticle_weight_at_valence_top": 0.78, "quasiparticle_weight_at_conduction_bottom": 0.82, "gap_between_the_same_states_in_r²SCAN_eV": 2.59, "gap_between_the_same_states_with_bare_exchange_eV": 9.6, "band_gap_with_spin_orbit_eV": 3.67, "least_direct_gap_with_spin_orbit_eV": 3.67}, "measured": ["Measured: optical gap 3.7 eV (optical absorption)."], "ground_state": {"method": "r²SCAN+rVV10", "program": "dft", "energy_above_hull_meV_per_atom": 7, "band_gap_eV": 2.56, "band_gap_with_spin_orbit_eV": 2.49, "magnetic_order": "none"}, "notes_on_the_results": {"notes": ["G₀W₀ starts from r²SCAN without rVV10, whose gap on this structure is 2.59 eV.", "On 18 k-points, with the screening and the empty bands cut off at 100 eV, G₀W₀'s gap is an unconverged 3.37 eV. Extrapolating the mesh, from 8 and 18 points, changes that by −0.02 eV. Extrapolating the basis, by runs with harder PAW files and cutoffs of up to 260 eV on a coarser mesh, and by a remainder that is fitted to higher cutoffs in small cells, changes it by +0.40 eV. The numerical error is about ±0.08 eV, mostly from the basis.", "The remaining notes are on the crystal's structure and ground state.", "The crystal lies 7 meV per atom above another structure of this formula, a measured one (COD 1530871) in space group P4_32_12, whose strongest bonds, judged by their lengths, form a three-dimensional network."]}, "run_times": {"this_property": ["G₀W₀@r²SCAN quasiparticle energies with their ground state, 3 runs (24 atoms): from 16 s (2 k-points, 942 bands, 100 eV screening cutoff) to 38 s (8 k-points, 942 bands, 100 eV screening cutoff) on 4 vCPUs (AMD EPYC), summing to 90 s.", "G₀W₀@r²SCAN quasiparticle energies with their ground state, 2 runs (24 atoms): 26 s (2 k-points, 1,871 bands, 165 eV screening cutoff) and 28 s (18 k-points, 942 bands, 100 eV screening cutoff) on 16 vCPUs (AMD EPYC).", "G₀W₀@r²SCAN quasiparticle energies with their ground state (24 atoms, 2 k-points, 3,592 bands, 260 eV screening cutoff): 82 s on 60 vCPUs (Intel Xeon).", "r²SCAN+rVV10 single point with band energies (24 atoms, 24 k-points, bands at 7 k-points): 15 s on 4 vCPUs (AMD EPYC).", "r²SCAN single point, 2 runs (24 atoms): 9 s (24 k-points) and 24 s (100 k-points) on 4 vCPUs (AMD EPYC).", "r²SCAN single point with band energies (24 atoms, 24 k-points, bands at 70 k-points): 13 s on 16 vCPUs (AMD EPYC).", "r²SCAN single point with band energies (24 atoms, 24 k-points, bands at 12 k-points): 12 s on 4 vCPUs (AMD EPYC).", "r²SCAN+SOC single point with band energies (24 atoms, 24 k-points, with a search for the band edges over many further k-points): 29 s on 16 vCPUs (AMD EPYC).", "Together these used 2.0 vCPU-hours."]}}